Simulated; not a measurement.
{"property": "core-level binding energies and their shifts (XPS)", "surface": "hydroxylated α-Al₂O₃(0001), with 15.3 bridging OH per nm²", "species": "What this step leaves on the surface.", "step": "First ligand exchange, on hydroxylated α-Al₂O₃(0001), with 15.3 bridging OH per nm²: TaCl₅ binds at O–H and loses Cl as HCl", "equation": "O–H* + TaCl₅ → O–TaCl₄* + HCl", "notation": "A star marks what is bound to the surface.", "molecules": ["TaCl₅, tantalum pentachloride", "HCl, hydrogen chloride"], "structure_from": "r²SCAN+rVV10 in our DFT code relaxed it, after a search with a learned potential. In that functional the step's energy is -1.62 eV, where a negative one is downhill. That doesn't show that the step occurs, and the product may have lower forms.", "series": ["Core levels after a step on several surfaces: TaCl₅ binds at X–H and loses Cl as HCl, changing the surface", "Core levels after a step on hydroxylated α-Al₂O₃(0001), with 15.3 bridging OH per nm²: MCl₅ binds at O–H and loses Cl as HCl, changing the central atom M", "Core levels after a step on hydroxylated α-Al₂O₃(0001), with 15.3 bridging OH per nm²: TaL₅ binds at O–H and loses L as HL, changing the ligand L", "Core levels after a step on hydroxylated α-Al₂O₃(0001), with 15.3 bridging OH per nm²: TaCl₅ loses one Cl after another, the first as it arrives from the gas, changing the number of ligands already lost"], "slab": "The slab was cut from the bulk crystal, with 4 Al–O₃–Al layers, of which the lowest is held. Each outer Al was replaced by three H. Its back is bare and relaxed. Here its cell has 49 Al, 84 O, 20 H, Ta and 4 Cl in all, on 1.37 nm², which makes 0.73 of the added species per nm².", "definition": "A binding energy is the energy that takes one electron out of that atom's core shell, with the other electrons relaxed and the nuclei held, as in the main line of an X-ray photoelectron spectrum (XPS). It counts from the clean face's vacuum level, with the substrate's own lines held where they are on the clean face, as spectra are aligned in practice. A measured spectrum counts from the sample's Fermi level, and so lies several eV lower, so it's the distances between the lines here, the substrate's included, that compare with one. A shift is this line less the other, so that a positive one is a higher binding energy. Its initial-state part is the change in the depth of the shell's Kohn–Sham level without a hole, and its final-state part is the rest, which is negative where the hole is better screened. Satellites, multiplets and vibrations are left out.", "method": "Plane-wave PAW DFT in VASP 6.6.1, in r²SCAN, HSE06 and PBEsol, all on that one structure, with a cutoff of 450 eV, real-space projectors, Gaussian smearing of 0.05 eV, the Γ point, and the Coulomb kernel cut off across the vacuum. The PAW files are Al_GW, O, H, Ta_pv and Cl_GW. Each energy is the difference of two self-consistent total energies, with and without the hole (ΔSCF). The hole is spherical and has no spin, and the rest of the core is frozen. The runs have no spin. The electron leaves the slab. Our own classical correction turns the thin slab, with a hole in every cell, into a thick solid with one hole. It treats the hole as a charge in a layered dielectric (after Komsa and Pasquarello, Phys. Rev. Lett. 110, 095505, 2013), whose permittivity is the slab's own answer to a field in r²SCAN. With a hole the bands' fillings are held, with few or no empty bands, so VASP's warnings of too few bands and of their order are expected. The energy is minimised until a step gains under 3 meV, or for at most 16 steps (twice, if those still gain over 30), in PBEsol from the ground state's orbitals, and then in each other functional from the last one's. That aims at the state which grows out of the ground state, though where the hole pulls an empty level down, electrons can drift into it. Charges are Bader's, from critic2, and count the hole's own. They're only a rough guide to a shift, since a hole makes its atom's basin swell, and the border between two atoms of one element moves easily. So a species' gain of Bader electrons overstates what the hole draws from the slab, most of all where its atom is bonded to the surface. A bond here is a distance within about 0.4 Å of the sum of two covalent radii.", "scale": "The calculation gives only differences, so each functional is made to match one measured line of each element, which no shift depends on: Ta 4f7/2 at 21.6 eV from the Fermi level in tantalum (as given by the X-Ray Data Booklet), with HSE06 made to match r²SCAN on TaCl5 gas instead; Cl 2p3/2 at 207.39 eV in HCl gas (as given by Beach, 1985); O 1s at 539.9 eV in H2O gas (as given by Ozaki et al., 2016); Al 2p3/2 at 72.7 eV from the Fermi level in aluminium (as given by Preobrajenski et al., 2021), with HSE06 made to match r²SCAN on AlCl3 gas instead. ", "known_errors": "Our lab check was on OH, water and small molecules on oxides, half of them on TiO₂. r²SCAN missed 14 measured shifts between two lines of one element in one sample by 0.30 eV on average, or 11% of their mean size (HSE06 by 0.31 eV and PBEsol by 0.29 eV), and by 1.1 at most, and had the right sign in 14 of the 14 of 0.2 eV or more. It missed 4 distances between lines of unlike elements by 0.34 eV on average, or 0.16% (HSE06 by 0.26 eV and PBEsol by 0.53 eV), and by 0.5 at most. That met our own marks. It had no case like this one, with such a species on this sort of substrate, so these values' errors may be larger. A transition metal's own line in a compound is less sure: r²SCAN missed 6 measured shifts of Ti, Cr, Fe and Co between gases by 0.45 eV on average, or 18% (HSE06 by 0.30 eV). The scale of Ta and Al is set in a metallic crystal, and carries over to other materials less well. On such scales r²SCAN's binding energies of gases were off from measurements by -0.1 to +0.1 eV for Sn, -1.2 to -0.3 eV for Ti, -1.1 to -0.3 eV for Cr, +0.3 to +0.4 eV for Fe and +0.2 to +0.9 eV for Co (at most 0.3%), and no other element was tested. A distance between such a line and another element's has that error too, and shifts between like compounds should be surer. On the molecules by which we chose the PAW files, r²SCAN's shifts differed on average from those of all-electron PySCF, whose whole core relaxes, by 0.19 eV for Ta (6%; 3 molecules; 0.07 eV in the final-state part alone), 0.09 eV for Cl (3%; 7 molecules; 0.03 eV in the final-state part alone), 0.03 eV for O (2%; 8 molecules; 0.05 eV in the final-state part alone) and 0.15 eV for Al (6%; 6 molecules; 0.09 eV in the final-state part alone). In tests on a few insulators and semiconductors, a line moved by 0.03 eV on average and 0.16 at most with the holes twice as far apart, at the same coverage (21 holes, in PBEsol); by 0.03 eV on average and 0.10 at most with a thicker slab (9 holes, in PBEsol); by 0.01 eV on average and 0.08 at most with a finer k-mesh (15 holes, in PBEsol); by 0.03 eV on average and 0.13 at most with a cutoff of 600 eV and exact projectors (9 holes, in r²SCAN). Between our thin slabs of one compound, the distance of the substrate's own lines from each other varies by up to about 0.4 eV (0.7 in SrTiO₃). No shift of a surface species from a free molecule was checked against measurements, and such a one also has the error of the face's vacuum level. The lines are for this coverage, and include the field of the species in the other cells. In three PBEsol tests outside metals, a quarter of the coverage moved a line by 0.14 to 0.37 eV, or 14 to 27% of the species' change to the vacuum level. A line also depends on its structure: bonds 0.02 Å shorter moved one molecule's Hf 4f by 0.22 eV.", "substrate": {"about": "Its own lines are of a hole on one atom near the clean slab's middle, which is only 4 Å under its outermost atoms, moved by their initial-state shifts to the mean of that element's atoms there.", "binding_energy_eV": {"Al 2p3/2": {"r²SCAN": 77.52, "HSE06": 77.42, "PBEsol": 77.28}, "O 1s": {"r²SCAN": 534.24, "HSE06": 534.16, "PBEsol": 534.34}}, "standard_deviation_of_those_atoms'_levels_in_r²SCAN_eV": {"Al": 0.13, "O": 0.04}, "electronic_permittivity_in_the_slab's_middle_in_r²SCAN": 3.1, "change_of_the_vacuum_level_from_the_clean_face's_in_r²SCAN_eV": 1.68}, "lines": [{"line": "Ta 4f7/2", "atom": "Ta1", "which_is": "Ta in Cl4Ta, bonded to 4 Cl, and to 3 O of the surface", "atoms_like_it_with_itself": 1, "bond_lengths_ang": {"Cl": [2.4, 2.42, 2.42, 2.42], "surface O": [1.89, 2.21, 2.3]}, "height_over_the_clean_face's_outermost_heavy_atom_ang": 1.6, "binding_energy_eV": {"r²SCAN": 30.88, "HSE06": 30.9, "PBEsol": 30.28}, "shifts": [{"from": "free TaCl5's Ta bonded to 5 Cl", "eV": {"r²SCAN": -2.96, "HSE06": -2.95, "PBEsol": -2.97}, "initial-state_part_in_r²SCAN_eV": -1.93, "final-state_part_in_r²SCAN_eV": -1.03}], "in_r²SCAN": {"bader_charge_without_and_with_the_hole_e": [2.69, 2.42], "species'_gain_of_bader_electrons_with_the_hole": 0.49, "correction_for_the_hole's_images_already_included_eV": 2.39}}, {"line": "Cl 2p3/2", "atom": "Cl2", "which_is": "Cl in Cl4Ta, bonded to Ta", "atoms_like_it_with_itself": 4, "bond_lengths_ang": {"Ta": [2.4]}, "hydrogen_bonds": ["accepted from O, 2.45 Å from the H"], "height_over_the_clean_face's_outermost_heavy_atom_ang": 2.7, "binding_energy_eV": {"r²SCAN": 202.44, "HSE06": 202.46, "PBEsol": 202.49}, "shifts": [{"from": "free TaCl5's Cl bonded to Ta (the mean of 5 such atoms, at 205.97 eV in r²SCAN, which lie from 205.54 to 206.26)", "eV": {"r²SCAN": -3.52, "HSE06": -3.55, "PBEsol": -3.48}, "initial-state_part_in_r²SCAN_eV": -2.7, "final-state_part_in_r²SCAN_eV": -0.82}], "in_r²SCAN": {"bader_charge_without_and_with_the_hole_e": [-0.58, 0.07], "species'_gain_of_bader_electrons_with_the_hole": 0.21, "range_of_the_like_atoms'_initial-state_shifts_from_this_one_eV": [-0.2, 0.21], "correction_for_the_hole's_images_already_included_eV": 2.49}}, {"line": "O 1s", "atom": "O3", "which_is": "surface O bonded to H and 2 Al, and to Ta of the species", "atoms_like_it_with_itself": 1, "bond_lengths_ang": {"H": [0.98], "Al": [1.88, 2.02], "species Ta": [2.3]}, "hydrogen_bonds": ["donated to O, 2.03 Å from the H", "donated to O, 2.14 Å from the H"], "height_over_the_clean_face's_outermost_heavy_atom_ang": 0.0, "binding_energy_eV": {"r²SCAN": 535.99, "HSE06": 535.95, "PBEsol": 535.97}, "shifts": [{"from": "the substrate's own line", "eV": {"r²SCAN": 1.75, "HSE06": 1.8, "PBEsol": 1.63}, "initial-state_part_in_r²SCAN_eV": 1.49, "final-state_part_in_r²SCAN_eV": 0.26}], "in_r²SCAN": {"bader_charge_without_and_with_the_hole_e": [-1.45, -0.94], "correction_for_the_hole's_images_already_included_eV": 2.26}}, {"line": "O 1s", "atom": "O4", "which_is": "surface O bonded to H and 2 Al, and to Ta of the species", "atoms_like_it_with_itself": 1, "bond_lengths_ang": {"H": [0.99], "Al": [1.92, 2.0], "species Ta": [2.21]}, "hydrogen_bonds": ["donated to O, 2.13 Å from the H", "donated to O, 2.02 Å from the H"], "height_over_the_clean_face's_outermost_heavy_atom_ang": 0.0, "binding_energy_eV": {"r²SCAN": 536.31, "HSE06": 536.28, "PBEsol": 536.28}, "shifts": [{"from": "the substrate's own line", "eV": {"r²SCAN": 2.07, "HSE06": 2.13, "PBEsol": 1.94}, "initial-state_part_in_r²SCAN_eV": 1.85, "final-state_part_in_r²SCAN_eV": 0.22}], "in_r²SCAN": {"bader_charge_without_and_with_the_hole_e": [-1.46, -0.93], "correction_for_the_hole's_images_already_included_eV": 2.26}}, {"line": "O 1s", "atom": "O5", "which_is": "surface O bonded to 2 Al, and to Ta of the species", "atoms_like_it_with_itself": 1, "bond_lengths_ang": {"Al": [1.88, 1.98], "species Ta": [1.89]}, "height_over_the_clean_face's_outermost_heavy_atom_ang": 0.0, "binding_energy_eV": {"r²SCAN": 534.71, "HSE06": 534.66, "PBEsol": 534.79}, "shifts": [{"from": "the substrate's own line", "eV": {"r²SCAN": 0.47, "HSE06": 0.5, "PBEsol": 0.45}, "initial-state_part_in_r²SCAN_eV": 0.99, "final-state_part_in_r²SCAN_eV": -0.52}], "in_r²SCAN": {"bader_charge_without_and_with_the_hole_e": [-1.34, -0.83], "correction_for_the_hole's_images_already_included_eV": 2.31}}], "agreement_of_the_functionals": {"shifts_whose_sign_they_agree_on": 5, "shifts_whose_sign_they_disagree_on": 0, "their_mean_span": "0.10 eV, or 4% of the shifts' mean size"}, "clean_face's_top_atoms'_binding_energies_in_r²SCAN_eV": ["O bonded to H and 2 Al, 0.0 Å deep: 535.89", "O bonded to 4 Al, 2.2 Å deep: 534.48"], "structure": {"about": "In Å, with z along the outward normal. The atoms with lines are numbered, and the rest of the species and the slab's nearest atoms follow.", "cell_ang": [[12.576, 0.0, 0.0], [-6.288, 10.891, 0.0], [0.0, 0.0, 20.0]], "atoms": ["Ta1 0.00 0.00 0.00", "Cl2 -1.60 -1.37 1.14", "O3 -0.01 1.66 -1.58", "O4 1.53 -0.27 -1.58", "O5 -0.88 -0.61 -1.56", "Cl -1.46 1.68 0.96", "Cl 1.43 -1.67 1.00", "Cl 1.68 1.44 1.00", "H -0.90 2.07 -1.57", "H 2.30 0.34 -1.51", "Al -2.48 -0.33 -2.50", "Al 1.13 2.84 -2.50", "Al 1.98 -1.87 -2.52", "Al 0.20 0.23 -2.99", "H -2.86 1.30 -0.73", "H 2.74 2.38 -0.75", "H 1.07 -3.11 -0.75", "H -1.22 -2.90 -1.51", "H -3.17 -1.67 -0.72", "O -1.38 0.65 -3.78", "O 0.62 -1.38 -3.76", "O 1.39 1.36 -3.78", "O -0.27 3.27 -3.74", "O -2.86 1.22 -1.69", "O 3.10 -0.90 -3.73", "O 2.65 2.32 -1.71", "O 0.70 4.34 -1.61", "H 3.58 -2.10 -0.70", "O -2.18 -1.75 -3.73", "O 0.82 -2.97 -1.67", "O -3.55 -1.44 -1.58", "O 3.49 -2.29 -1.63"]}, "run_times": ["the ground state of a slab in VASP, in PBEsol and then r²SCAN and then HSE06, with its answer to a field (158 atoms): 2,825 s on 16 vCPUs (AMD EPYC).", "a core hole of a slab in VASP, in PBEsol and then r²SCAN and then HSE06, 5 runs (158 atoms): 626 to 1,234 s each on 16 vCPUs (AMD EPYC, Intel Xeon)."]}